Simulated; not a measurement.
{"formula": "AgIn2S4", "space_group": "Fd-3m", "property": "plasma frequency and Fermi velocity", "method": {"name": "r²SCAN", "program": "The DFT code and BoltzTraP2 26.3.1", "known_error": "In our tests on 28 metals, its plasma frequencies missed the measured ones by 13% in the median and were mostly too high, most of all in the magnets Fe and FeSn, at 1.7 and 2.6 times the measured."}, "notes": ["BoltzTraP2 interpolated the bands from 165 irreducible k-points. The sums over the Fermi surface are at 300 K, without spin–orbit coupling. The plasma frequency is Drude's, unscreened. All electrons are taken to have one mean free path λ, which isn't calculated. Correlations that make electrons heavier are left out."], "structure": {"origin_choice": 2, "cell": {"a": 10.816}, "sites": [["Ag", "8a", 0.125, 0.125, 0.125], ["In", "16d", 0.5, 0.5, 0.5], ["S", "32e", 0.2576, 0.2576, 0.2576]], "relaxed_in": "r²SCAN", "starting_structure": "a calculated one from the Alexandria database"}, "values": {"plasma_frequency_eV": 2.0, "rms_fermi_velocity_1e5_m_per_s": 1.89, "resistivity_times_mean_free_path_1e-16_ohm_m2": 25.4}, "ground_state": {"method": "r²SCAN", "program": "dft", "energy_above_hull_meV_per_atom": 96, "magnetic_order": "none"}, "notes_on_the_results": {"notes": ["On their own k-mesh, these sums have 0.97 states per eV and atom at the Fermi level."]}, "run_times": {"this_property": ["r²SCAN single point with band energies, 2 runs (14 atoms, 5×5×5 k-mesh): 10 s (bands at 16 k-points) and 14 s (bands at 35 k-points) on 4 vCPUs (AMD EPYC).", "r²SCAN single point with band energies, 5 runs (14 atoms, 5×5×5 k-mesh): from 9 s (bands at 72 k-points) to 23 s (bands at 320 k-points) on 16 vCPUs (AMD EPYC), summing to 83 s.", "BoltzTraP2, band interpolation and Boltzmann transport, 4 runs (14 atoms, 11 bands): from 3 s (16 irreducible k-points) to 5 s (165 irreducible k-points) on 4 vCPUs (AMD EPYC), summing to 16 s.", "Together these used 25 vCPU-minutes."]}}